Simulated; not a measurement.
{"formula": "La3YO6", "space_group": "Ia-3", "property": "effective masses", "method": {"name": "r²SCAN without spin–orbit coupling or phonons, as the bare bands' conductivity masses, averaged over each edge's carriers at 300 K", "program": "The DFT code and BoltzTraP2 26.3.1", "known_error": "In our tests against HSE06 with spin–orbit coupling, r²SCAN's mean masses were 8% off for the electrons of 12 semiconductors and 13% off for the holes of nine, which were mostly too light."}, "notes": ["The distance to the next band is the least at one k-point, among the states within 0.1 eV of the edge.", "A density-of-states mass gives the effective density of states at 300 K, and can lie under the conductivity mass where a band isn't parabolic.", "The remaining notes are on the crystal's structure and ground state.", "The gap in r²SCAN is typically 20 to 30% too narrow, by our tests."], "structure": {"cell": {"a": 11.192}, "sites": [["La", "24d", 0.2815, 0, 0.25], ["Y", "8a", 0, 0, 0], ["O", "48e", 0.0954, 0.1343, 0.6266]], "relaxed_in": "r²SCAN", "starting_structure": "an ordered model of a disordered alloy, made by putting other elements into a structure from the Materials Project or the Crystallography Open Database and relaxing it with the learned potential PET-OMat"}, "values": {"electron_mass_mₑ": 0.69, "electron_density_of_states_mass_mₑ": 0.66, "effective_density_of_conduction_states_at_300_K_per_cm3": 1.4e+19, "conduction_bottom_at": "Γ", "distance_to_the_next_conduction_band_eV": 0.72, "hole_mass_mₑ": 1.9, "hole_density_of_states_mass_mₑ": 1.6, "effective_density_of_valence_states_at_300_K_per_cm3": 5.2e+19, "valence_top_at": "H", "distance_to_the_next_valence_band_eV": 0.12}, "ground_state": {"method": "r²SCAN", "program": "dft", "energy_above_hull_meV_per_atom": 23, "magnetic_order": "none"}, "notes_on_the_results": {"notes": ["The remaining notes are on the crystal's structure and ground state.", "Another structure of this formula, one built by analogy in space group R-3, lies 20 meV per atom below the crystal."]}, "run_times": {"this_property": ["r²SCAN single point with band energies, 5 runs (40 atoms, 3×3×3 k-mesh): from 11 s (bands at 11 k-points) to 1.9 min (bands at 320 k-points) on 16 vCPUs (AMD EPYC), summing to 4.6 min.", "BoltzTraP2, band interpolation and Boltzmann transport (40 atoms, 16 bands, 95 irreducible k-points): 7 s on 4 vCPUs (Intel Xeon).", "Together these used 74 vCPU-minutes."]}}